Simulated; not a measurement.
{"formula": "PbFeO(BO3)", "space_group": "Pnma", "property": "relaxed structure and ground state", "method": {"name": "HSEsol", "program": "dft", "in_general": "The crystal is relaxed with density functional theory in a plane-wave PAW code, using HSEsol, a hybrid of PBEsol with a quarter of exact exchange at short range, with spin. DFT starts from a learned potential's guess (PET-MAD or PET-OMat) where that lies near the starting structure, and from the starting structure too where the guess goes far. A few collinear magnetic orders are tried wherever a moment survives, and the relaxation keeps the starting symmetry unless such an order lowers it. All this is at 0 K, for perfectly ordered crystals, without zero-point energy, spin–orbit coupling, a Hubbard U or long-range dispersion forces. Here r²SCAN relaxes each crystal first and searches its magnetic orders. HSEsol then relaxes it again on a coarser k-mesh, and its energy is corrected to the usual mesh by the change that r²SCAN shows between the two. In HSE06, where we tested it, that leaves an error of about 2 meV per atom in an insulator, and up to 20 in a metal. Where both functionals give a crystal no moments and a gap of over 0.15 eV, and r²SCAN shows that the coarser mesh displaces its structure, that is corrected in the same way.", "caveats": ["Spin–orbit coupling, which is left out, may narrow this gap. In our tests on 186 insulators with lead, pooled over methods from PBE and r²SCAN to hybrids and G₀W₀, it took 0.3 eV off the gap in the median, and up to 1.4.", "HSEsol keeps HSE06's screening length, which HSE06's authors chose partly by its agreement with 13 solids' measured band gaps, and this crystal may have been among them."]}, "values": {"volume_Å3_per_atom": 12.37, "density_g_per_cm3": 6.48, "formation_energy_eV_per_atom": -1.909, "band_gap_eV": 3.46, "least_direct_gap_eV": 3.47, "magnetic_order": "antiferromagnetic", "net_spin_moment_μB_per_formula_unit": 0.0, "largest_atomic_spin_moment_μB": 3.96}, "structure": {"cell": {"a": 7.119, "b": 5.941, "c": 8.189}, "sites": [["Pb", "4c", 0.0745, 0.25, 0.359], ["Fe", "4a", 0, 0, 0], ["B", "4c", 0.2797, 0.25, 0.7678], ["O", "4c", 0.1776, 0.25, 0.9095], ["O", "4c", 0.3988, 0.25, 0.3814], ["O", "8d", 0.167, 0.5502, 0.197]], "relaxed_in": "HSEsol", "starting_structure": "a measured one from the Crystallography Open Database", "before_relaxation": {"space_group": "Pnma", "cell": {"a": 7.009, "b": 5.941, "c": 8.334}, "sites": [["Pb", "4c", 0.0562, 0.25, 0.357], ["Fe", "4a", 0, 0, 0], ["B", "4c", 0.28, 0.25, 0.7657], ["O", "4c", 0.182, 0.25, 0.9106], ["O", "4c", 0.3929, 0.25, 0.3845], ["O", "8d", 0.1697, 0.5494, 0.195]]}}, "measured": ["Measured at an unlisted temperature: a = 7.009 Å, b = 5.941 Å and c = 8.334 Å (Park et al., Chemistry of Materials, 2003; COD 4000265). The relaxed volume is 0.2% smaller. In the measured cell, the relaxed fractional coordinates put every atom within 0.13 Å of its measured place."], "notes_on_the_results": {"notes": ["Relaxed PbFeO(BO₃): space group Pnma, 28 atoms in the primitive cell, 12.37 Å³ per atom, 6.48 g/cm³", "Neighbours: Pb has 4 O (3 at 2.32 and 1 at 2.33 Å) [PbO₄, all to one side, with angles of 71, 76, 101 and 127°]. Fe has 6 O (2 at 1.92, 2 at 2.03 and 2 at 2.09 Å) [FeO₆ octahedron, angles 82 to 98°]. B has 3 O at 1.37 Å. O1 has 1 B at 1.37 Å and 2 Fe at 2.09 Å. O2 has 2 Fe at 1.92 Å (102° apart) and 2 Pb at 2.32 and 2.33 Å. O3 has 1 B at 1.37 Å, 1 Fe at 2.03 Å (B–O–Fe 129°) and 1 Pb at 2.32 Å. The shortest Fe–Fe distance is 2.97 Å, Pb–Fe 3.34 Å and Pb–Pb 3.91 Å.", "Formation energy: −1.909 eV per atom, from fcc Pb (space group Fm-3m), ferromagnetic bcc Fe (space group Im-3m), α-rhombohedral B (space group R-3m) and O₂ molecules.", "Magnetism: antiferromagnetic, with no net moment. Spins are opposed in all of the Fe–Fe pairs at 2.97 Å. The spins form alternating (010) layers, 3.0 Å apart. The moments within atomic spheres, whose radii are about 0.4 of each atom's shortest bond and so grow with it, are Fe ±3.96, O3 ±0.06 μB. r²SCAN searched the magnetic orders from 15 collinear starts, and its best with opposed spins was then relaxed in HSEsol, as were parallel spins. In HSEsol it lies 34 meV per Fe below them. In r²SCAN itself, the best order with opposed spins lies 76 meV per Fe below parallel spins.", "r²SCAN had relaxed the crystal to 12.64 Å³ per atom.", "Band gap (HSEsol): 3.46 eV, indirect, from a point near k = (0.33, 0, 0) to Γ. At their nearest, the two edges' k-points lie 0.29 Å⁻¹ apart. The least direct gap is 3.47 eV, at Γ. Spin–orbit coupling, which is left out, may narrow this gap. In our tests on 186 insulators with lead, pooled over methods from PBE and r²SCAN to hybrids and G₀W₀, it took 0.3 eV off the gap in the median, and up to 1.4. On this structure r²SCAN's gap is 1.57 eV, and direct, at the zone-boundary point k = (0, 0.5, 0). Here k is in the reciprocal axes of the conventional cell."]}, "run_times": {"this_calculation": ["The learned potential PET-OMat, first guess at the structure, which DFT may not use (28 atoms): 12 s on 4 vCPUs (Intel Xeon).", "r²SCAN single point, 10 runs (28 atoms): from 9 s (24 k-points, light settings) to 21 s (36 k-points, spin-polarised) on 4 vCPUs (AMD EPYC), summing to 2.6 min.", "r²SCAN single point, 14 runs (spin-polarised): from 6 s (28 atoms, 24 k-points, light settings) to 36 s (56 atoms, 12 k-points, light settings) on 16 vCPUs, summing to 3.6 min.", "r²SCAN relaxation, 2 runs (28 atoms, 36 k-points, spin-polarised, 7 steps): 13 to 14 s each on 16 vCPUs (AMD EPYC).", "HSEsol single point, 4 runs (28 atoms, 16 k-points, spin-polarised): 2.4 to 6.7 min each on 16 vCPUs, summing to 18 min.", "PBEsol+U single point, 2 runs (28 atoms, 8 k-points, spin-polarised): 8 to 9 s each on 4 vCPUs (AMD EPYC).", "HSEsol relaxation, 2 runs (28 atoms, 16 k-points, spin-polarised): 17 min (9 steps) and 31 min (10 steps) on 16 vCPUs.", "r²SCAN single point with band energies, 3 runs (28 atoms, 120 k-points, spin-polarised): from 22 s (bands at 46 k-points) to 31 s (bands at 10 k-points) on 16 vCPUs (AMD EPYC), summing to 79 s.", "HSEsol single point with band energies (28 atoms, 24 k-points, bands at 2 k-points, spin-polarised): 6.6 min on 16 vCPUs (Intel Xeon).", "Together these used 21 vCPU-hours."]}}